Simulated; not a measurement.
{"formula": "SrNiHfS3", "space_group": "P2_1/m", "property": "relaxed structure and formation energy", "method": {"name": "r²SCAN", "program": "dft", "known_error": "On compounds other than oxides and halides in our tests, it missed measured formation enthalpies by 0.06 eV per atom and volumes by 1.6% on average. Its competing phases and elements may have used any of our builds. Put on one zero, their energies agreed within 0.13 meV per atom in nine of ten, but about one magnetic run in fifty ended in another state."}, "notes": ["A learned potential took the relaxation's first steps, and DFT finished it. No distortion of lower symmetry was looked for, except any that an order of spins or orbitals brings, so the crystal may be unstable against one.", "The values with spin–orbit coupling rest on a further run, with no atom moved and the spins started along c. All the others leave it out.", "The hull is built from a list of measured and predicted phases of these elements, in the same method. Most of those were relaxed by a learned potential and then loosely by DFT, which in a few left the potential's cell as it was.", "In our tests the cohesive energies of 22 transition metals missed by 0.4 eV per atom on average, and a compound carries its elements' errors in proportion.", "The states at the Fermi level are averaged over about 0.1 eV.", "A label such as S1 counts that element's sites, in the structure's order.", "Our list of phases has no other structure of this formula, so none was compared."], "caution": "Some of these results are doubtful; see the notes after them.", "structure": {"cell": {"a": 7.889, "b": 3.723, "c": 8.571, "beta": 107.37}, "sites": [["Sr", "2e", 0.2085, 0.25, 0.252], ["Ni", "2e", 0.0944, 0.25, 0.6027], ["Hf", "2e", 0.6926, 0.25, 0.1759], ["S", "2e", 0.1027, 0.25, 0.8657], ["S", "2e", 0.5494, 0.25, 0.8489], ["S", "2e", 0.7806, 0.25, 0.4746]], "relaxed_in": "r²SCAN", "before_relaxation": {"source": "a calculated one from the Alexandria database", "space_group": "P2_1/m", "cell": {"a": 7.888, "b": 3.732, "c": 8.624, "beta": 107.35}, "sites": [["Sr", "2e", 0.2081, 0.25, 0.253], ["Ni", "2e", 0.0947, 0.25, 0.6016], ["Hf", "2e", 0.6918, 0.25, 0.175], ["S", "2e", 0.1024, 0.25, 0.8657], ["S", "2e", 0.5504, 0.25, 0.8499], ["S", "2e", 0.7776, 0.25, 0.4735]]}}, "values": {"formation_energy_eV_per_atom": -1.69, "energy_above_hull_meV_per_atom": 58, "cohesive_energy_eV_per_atom": 5.3, "band_gap_eV": 0.0, "states_at_fermi_level_per_eV_per_atom": 0.14, "unenhanced_sommerfeld_coefficient_mJ_per_K2_per_mol_of_atoms": 0.34, "density_g_per_cm3": 5.82, "volume_Å3_per_atom": 20.02, "magnetic_order": "ferromagnetic", "kind_of_order_is_decided_in_this_method": false, "net_moment_μB_per_formula_unit": 0.07, "formation_energy_with_spin_orbit_eV_per_atom": -1.687, "band_gap_with_spin_orbit_eV": 0.0, "states_at_fermi_level_with_spin_orbit_per_eV_per_atom": 0.14, "dimensions_of_bonding": 3, "is_polar": false, "nearest_neighbours_Å": {"Ni–S": 2.24, "Hf–S": 2.44, "Sr–S": 2.97}, "neighbours": {"Sr": "7 S (4 at 2.97, 2 at 3.01 and 1 at 3.16 Å)", "Ni": "4 S (1 at 2.24, 2 at 2.30 and 1 at 2.39 Å), 2 Ni at 2.69 Å and 2 Hf at 2.83 Å [NiS₄ tetrahedron, angles 100 to 114°]", "Hf": "6 S at 2.44 to 2.69 Å and 2 Ni at 2.83 Å [HfS₆ octahedron, uneven bonds, angles 81 to 99°]", "S1": "1 Ni at 2.24 Å, 2 Hf at 2.56 Å and 3 Sr (2 at 3.01 and 1 at 3.16 Å)", "S2": "3 Hf (2 at 2.63 and 1 at 2.69 Å) and 2 Sr at 2.97 Å", "S3": "3 Ni (2 at 2.30 and 1 at 2.39 Å), 1 Hf at 2.44 Å and 2 Sr at 2.97 Å"}, "shortest_distances_of_other_pairs_Å": {"Sr–Ni": 3.39, "Sr–Sr": 3.72, "Hf–Hf": 3.72, "Sr–Hf": 3.93}, "lowest_mixture_of_other_formulas": [{"formula": "SrHfS3", "space_group": "Pnma", "share_of_atoms": 0.833, "formation_energy_eV_per_atom": -2.097, "structure_is_from": "OQMD"}, {"formula": "Ni", "share_of_atoms": 0.167}], "energy_above_that_mixture_meV_per_atom": 58}, "notes_on_the_results": {"notes": ["Through its 7 S, Sr shares faces with 2 Sr, edges with 2 Sr, 3 Ni and 4 Hf, and corners with 3 Ni and 6 Hf. Through its 4 S, Ni shares edges with 3 Sr, 2 Ni and 2 Hf, and corners with 3 Sr, 2 Ni (Ni–S–Ni 108°) and 1 Hf. Through its 6 S, Hf shares edges with 4 Sr, 2 Ni and 4 Hf, and corners with 6 Sr and 1 Ni.", "The formation energy is relative to fcc Sr (ferromagnetic in r²SCAN, unlike the real metal; the moments lower that metal by about 8 meV per Sr atom), ferromagnetic fcc Ni, hcp Hf and orthorhombic S₈.", "The magnetic order is undecided, since the lowest states are too close to rank with confidence. DFT often gives a metal weak moments that the real one lacks, so this one's may not be real.", "It has no gap, as the valence and conduction bands overlap, by at least 0.33 eV.", "With spin–orbit coupling it has no gap, as the valence and conduction bands, of both spins together, overlap by at least 0.22 eV. Without it there is none, as they overlap by at least 0.33 eV. The two overlaps come from different k-points, so a change in them needn't all be the coupling's."]}, "run_times": {"relaxation_and_ground_state": ["The learned potential PET-OMat, first guess at the structure, which DFT may not use (12 atoms): 9 s on 4 vCPUs (AMD EPYC).", "r²SCAN single point, 2 runs (12 atoms): 15 s (36 k-points, spin-polarised) and 19 s (144 k-points, light settings) on 4 vCPUs (AMD EPYC).", "r²SCAN single point, 9 runs: from 11 s (12 atoms, 144 k-points, spin-polarised, light settings) to 59 s (24 atoms, 72 k-points, spin-polarised, light settings) on 16 vCPUs (AMD EPYC), summing to 3.4 min.", "r²SCAN relaxation (12 atoms, 168 k-points, spin-polarised, 6 steps): 26 s on 16 vCPUs (AMD EPYC).", "r²SCAN single point with band energies, 3 runs (12 atoms, 384 k-points, spin-polarised): from 17 s (bands at 31 k-points) to 41 s (bands at 286 k-points) on 16 vCPUs (AMD EPYC), summing to 88 s.", "r²SCAN single point with density of states, 2 runs (12 atoms, 80 k-points, 640-point k-mesh for the density of states, spin-polarised): 17 to 23 s each on 16 vCPUs (AMD EPYC).", "r²SCAN+SOC single point with density of states (12 atoms, 80 k-points, 640-point k-mesh for the density of states): 76 s on 16 vCPUs (AMD EPYC).", "r²SCAN+SOC single point with band energies (12 atoms, 80 k-points, bands at 21 k-points): 34 s on 16 vCPUs (AMD EPYC).", "Together these used 2.1 vCPU-hours."]}}